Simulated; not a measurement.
{"subject": "A step of wet etching: the Si–O bond of Si(OH)₃–OSi(OH)₃, attacked in water by H₃PO₄ with H₃O⁺, with 3 further water molecules", "context": "The cluster is a free molecule that stands for one site of SiO₂, with no lattice to hold it. The etchant is met in hot phosphoric acid. Clusters and etchants are crossed systematically, so this needn't be a workable etch, and one step's rate isn't a film's etch rate.", "cluster_smiles": "O[Si](O)(O)[O:2][Si:1](O)(O)O", "etchant_smiles": "[OH:3]P(O)(O)=O.[OH3+]", "numbered_atoms": "1 is the centre, 2 leaves it, and 3 or an atom like it attacks. Protons on N, O, S and halogens are free to move, so the names are of the starting forms.", "total_charge": 1, "method": {"search": "A learned potential (OrbMol-v2), with a correction for the solvent that we fitted to DFT, searched at random for the complexes, intermediates and saddles, with protons passing directly or by way of the other molecules. It kept only paths on which the named etchant breaks the named bond, though a water may bind the centre too, and which leave the cluster's other bonds whole. So an attack by another of the molecules, on another bond or on a capping group may be faster. Most of that search ran on a quicker network that we taught to copy the potential, which then refined the lowest. All structures are closed shells, so no path by way of radicals, or of the solid's own electrons and holes, was searched.", "structures_and_vibrations": "B3LYP-D4 in PySCF, in a C-PCM continuum of water with SMD's radii (but at least 2 Å for metals), then converged the lowest candidates, followed each saddle downhill to both its ends by relaxations in short steps, and gave the vibrations, by differences of its forces. Its basis is def2-SVP on H to F, and def2-TZVP on heavier atoms without the main groups' f functions, with diffuse functions on N, chalcogens and halogens. Every structure, vibration and energy here is from DFT or beyond. ", "energies": "Final energies are single points by PySCF, in the def2-TZVPD basis with density fitting, in SMD's continuum of water at 25 °C, with SMD18's radii for Br and I and at least 2 Å for each metal. Elements past Kr have def2's scalar-relativistic core potentials, and there is no other relativity, no spin–orbit coupling and no counterpoise correction. The second continuum is C-PCM, with 1.2 times the van der Waals radii (1.32 Å for H, and at least 2.4 Å for metals) and no surface tensions. The values in a vacuum are on the same structures. There most ions with two or more negative charges don't bind their last electrons, which only the basis holds in. CCSD(T) is a composite estimate of its basis limit in a vacuum, with ωB97M-V's solvation energy added: Hartree–Fock in quadruple zeta, MP2's correlation extrapolated from triple and quadruple zeta (both by PySCF), and Psi4's DLPNO-CCSD(T) less its local MP2 in triple zeta, with its normal cut-offs, but for a tight one on pairs and looser ones on triples. The bases are jun-cc-pV(n+d)Z for H, B to F and Al to Cl, cc-pwCVnZ for the d block, and aug-cc-pwCVnZ less its highest diffuse shell for the heavier p block, with core potentials from Cu on. The d block's outer cores and the heavier p block's d shells are correlated, and other cores are frozen. On 14 small reactions of ours, the local approximation was 0.014 eV (0.6% of their mean size) from canonical CCSD(T) on average, and at most 0.04 eV (3%), and bound every complex a little too weakly.", "charges_and_bond_orders": "Charges, Wiberg's bond orders (both in intrinsic atomic orbitals) and frontier levels are ωB97M-V's in SMD. Atoms are numbered by their lines in that point's own structure, and angles are in degrees.", "free_energies": "A free energy adds to each method's energy the zero-point and thermal terms of a rigid rotor and harmonic oscillator, with Grimme's free-rotor entropy for soft modes, at 1 mol/L. Each state is the lowest arrangement that was found for it, with no symmetry number or entropy of conformers, so values are for one bond. Changes of conformer and of hydrogen bonds, the moves of protons away from an intermediate's centre or within the reactants' and products' complexes, and a metal's uptake of water are all taken to be fast.", "barriers_and_rates": "The barrier is the largest rise in free energy along the path, from the separate reactants, their complex, or any intermediate that is reached before that rise's top. B3LYP-D4, with estimated thermal terms, judges which minima off the path are so reached. But where such a minimum seemed deep enough to raise the barrier, and its way in lay within about 30 kJ/mol of that top, ωB97M-V at 25 °C settles it for all methods. Every method's barrier is along the path that is lowest by ωB97M-V, which needn't be its own lowest. Rates are Eyring's, with no tunnelling or recrossing. The continuum is that of pure water at 25 °C at every temperature, which is a rough stand-in for a hot or concentrated bath, and its own entropy is counted in the energy. Bringing molecules together costs a gas's entropy here, so a barrier from the separate reactants probably grows too fast with temperature, by roughly 15 kJ/mol in 100 K, and these rates give no reliable activation energy."}, "known_errors": "These calculations missed their check against measurements, in every method. On 31 measured rates of molecules in water, ωB97M-V's barriers are 13 kJ/mol (17%) off on average, which is over a hundredfold in rate. It orders 49 of 53 clearly different pairs of molecules' rates rightly, but its differences are about as far off as the measured ones are large. Against 19 etch rates of Si, Ge and their compounds, each taken as one site's barrier, it's 27 kJ/mol (30%) off, and orders only 16 of 21 clear pairs rightly, so it doesn't predict selectivities. Its 22 activation energies are 30 kJ/mol (51%) too low on average. No molecule tested an oxidation, fluoride's attack on Si, or any bond of Si or Ge but Si–O, and nothing tested HfO₂, ZrO₂, a low-k film or any III–V compound but AlN. For Si–O bonds, ωB97M-V's barriers are 13 kJ/mol (19%) too high on average for four methylsiloxanes with H₃O⁺ and OH⁻, but 30 (30%) too low against six etch rates of silica. In our own tests, three new searches in place of the one, with an earlier and less thorough way of following them up, moved 102 barriers by 4 kJ/mol (6%) on average, 13 of them by over 10, and by at most 26. Converging and vibrating the structures again in a triple-zeta basis on every atom moved 21 smaller cases' barriers by 1.2 kJ/mol (1.4%) on average, and by at most 4. The forces leave out the grid's response. Adding it, on a finer grid, moved 34 structures' free energies by 0.3 kJ/mol on average (0.4% of a typical barrier), and by at most 3.", "separate_reactants": {"about": "The zero of every level is the cluster alone at 1 mol/L, and the etchant together with its waters at 1 mol/L, each in the continuum. That leaves out the coming together of H₃PO₄ and H₃O⁺ from a dilute bath, whose free energy is +10 kJ/mol by ωB97M-V at 1 mol/L, from three waters round each. The etchant's waters are arranged as in a further search, for forms with fewer hydrogen bonds, whose softer vibrations lower the free energy. ", "cluster": {"centre": "Si6", "centre's_charge": 1.98, "centre's_neighbours": [{"atoms": "Si6–O5", "group": "O(Si), which leaves", "length_ang": 1.624, "bond_order": 0.7, "charge": -1.03, "hydrogen_bonds_accepted": 0}, {"atoms": "Si6–O7", "group": "OH", "length_ang": 1.631, "bond_order": 0.75, "charge": -0.92, "hydrogen_bonds_accepted": 0, "angle_from_the_leaving_atom": 113}, {"atoms": "Si6–O8", "group": "OH", "length_ang": 1.633, "bond_order": 0.75, "charge": -0.92, "hydrogen_bonds_accepted": 0, "angle_from_the_leaving_atom": 106}, {"atoms": "Si6–O9", "group": "OH", "length_ang": 1.634, "bond_order": 0.76, "charge": -0.92, "hydrogen_bonds_accepted": 0, "angle_from_the_leaving_atom": 110}], "highest_filled_eV": -11.518, "lowest_empty_eV": 0.468}, "etchant_with_its_waters": {"molecules": "H₄PO₄⁺ + 4 H₂O", "highest_filled_eV": -12.009, "imaginary_modes_counted_as_real_per_cm": ["22i"]}}, "mechanism": "associative: the centre takes a new group, and the bond breaks afterwards", "lowest_path_found": [{"point": "the reactants' complex", "molecules": "Si₂H₆O₇ + H₃PO₄ + H₃O⁺ + 3 H₂O", "free_energy_at_25_C_kJ_per_mol": {"ωB97M-V": 23.6, "PBE0-D3(BJ)": 10.3, "r²SCAN-D4": 11.7, "LC-ωPBE-D3(BJ)": 26.0, "ωB97M-V in C-PCM": 37.0}, "energy_without_thermal_terms_by_ωB97M-V_kJ_per_mol": -82.5, "centre": "Si6", "centre's_charge": 1.96, "centre's_neighbours": [{"atoms": "Si6–O5", "group": "O(Si), which leaves", "length_ang": 1.626, "bond_order": 0.71, "charge": -1.02, "hydrogen_bonds_accepted": 0}, {"atoms": "Si6–O7", "group": "OH", "length_ang": 1.627, "bond_order": 0.77, "charge": -0.91, "hydrogen_bonds_accepted": 0, "angle_from_the_leaving_atom": 109}, {"atoms": "Si6–O8", "group": "OH", "length_ang": 1.647, "bond_order": 0.71, "charge": -0.88, "hydrogen_bonds_accepted": 1, "angle_from_the_leaving_atom": 109}, {"atoms": "Si6–O9", "group": "OH", "length_ang": 1.627, "bond_order": 0.76, "charge": -0.9, "hydrogen_bonds_accepted": 1, "angle_from_the_leaving_atom": 113}]}, {"point": "saddle 1", "what": "Between the two ends of its descents, Si6–O14 forms and H27 moves from O17 to O8.", "unstable_mode_per_cm": "165i", "that_mode_mostly_changes": ["Si6–O14", "O8–H27"], "free_energy_at_25_C_kJ_per_mol": {"ωB97M-V": 75.1, "PBE0-D3(BJ)": 65.4, "r²SCAN-D4": 62.6, "LC-ωPBE-D3(BJ)": 77.0, "ωB97M-V in C-PCM": 88.0}, "energy_without_thermal_terms_by_ωB97M-V_kJ_per_mol": -32.7, "centre": "Si6", "centre's_charge": 1.91, "centre's_neighbours": [{"atoms": "Si6–O5", "group": "O(Si), which leaves", "length_ang": 1.636, "bond_order": 0.68, "charge": -1.01, "hydrogen_bonds_accepted": 0}, {"atoms": "Si6–O7", "group": "OH", "length_ang": 1.649, "bond_order": 0.73, "charge": -0.89, "hydrogen_bonds_accepted": 1, "angle_from_the_leaving_atom": 116}, {"atoms": "Si6–O8", "group": "OH", "length_ang": 1.72, "bond_order": 0.58, "charge": -0.82, "hydrogen_bonds_accepted": 1, "angle_from_the_leaving_atom": 96}, {"atoms": "Si6–O9", "group": "OH", "length_ang": 1.637, "bond_order": 0.77, "charge": -0.9, "hydrogen_bonds_accepted": 0, "angle_from_the_leaving_atom": 119}, {"atoms": "Si6–O14", "group": "O(P)", "length_ang": 2.244, "bond_order": 0.24, "charge": -1.02, "hydrogen_bonds_accepted": 0, "angle_from_the_leaving_atom": 84}], "other_changing_bonds": [{"atoms": "O8–H27", "length_ang": 1.359, "bond_order": 0.29}, {"atoms": "O17–H27", "length_ang": 1.097, "bond_order": 0.54}]}, {"point": "intermediate 1", "what": "an adduct", "molecules": "Si₂H₉PO₁₁ + H₃O⁺ + 3 H₂O", "free_energy_at_25_C_kJ_per_mol": {"ωB97M-V": 44.1, "PBE0-D3(BJ)": 39.2, "r²SCAN-D4": 38.8, "LC-ωPBE-D3(BJ)": 45.2, "ωB97M-V in C-PCM": 49.0}, "energy_without_thermal_terms_by_ωB97M-V_kJ_per_mol": -65.7, "centre": "Si6", "centre's_charge": 1.9, "centre's_neighbours": [{"atoms": "Si6–O5", "group": "O(Si), which leaves", "length_ang": 1.635, "bond_order": 0.67, "charge": -1.02, "hydrogen_bonds_accepted": 0}, {"atoms": "Si6–O7", "group": "OH", "length_ang": 1.666, "bond_order": 0.7, "charge": -0.88, "hydrogen_bonds_accepted": 1, "angle_from_the_leaving_atom": 118}, {"atoms": "Si6–O8", "group": "OH₂", "length_ang": 1.916, "bond_order": 0.38, "charge": -0.7, "hydrogen_bonds_accepted": 0, "angle_from_the_leaving_atom": 87}, {"atoms": "Si6–O9", "group": "OH", "length_ang": 1.649, "bond_order": 0.75, "charge": -0.91, "hydrogen_bonds_accepted": 0, "angle_from_the_leaving_atom": 120}, {"atoms": "Si6–O14", "group": "O(P)", "length_ang": 1.78, "bond_order": 0.52, "charge": -0.97, "hydrogen_bonds_accepted": 0, "angle_from_the_leaving_atom": 94}]}, {"point": "saddle 2", "what": "Between the two ends of its descents, Si6–O5 breaks, H33 moves from O9 to O17 and H36 moves from O18 to O5.", "unstable_mode_per_cm": "534i", "that_mode_mostly_changes": ["O18–H36", "O5–H36"], "free_energy_at_25_C_kJ_per_mol": {"ωB97M-V": 79.0, "PBE0-D3(BJ)": 68.0, "r²SCAN-D4": 64.3, "LC-ωPBE-D3(BJ)": 75.3, "ωB97M-V in C-PCM": 84.4}, "energy_without_thermal_terms_by_ωB97M-V_kJ_per_mol": -17.1, "centre": "Si6", "centre's_charge": 1.89, "centre's_neighbours": [{"atoms": "Si6–O5", "group": "OH(Si), which leaves", "length_ang": 1.891, "bond_order": 0.41, "charge": -0.92, "hydrogen_bonds_accepted": 0}, {"atoms": "Si6–O7", "group": "OH", "length_ang": 1.653, "bond_order": 0.75, "charge": -0.9, "hydrogen_bonds_accepted": 0, "angle_from_the_leaving_atom": 89}, {"atoms": "Si6–O8", "group": "OH", "length_ang": 1.661, "bond_order": 0.71, "charge": -0.89, "hydrogen_bonds_accepted": 0, "angle_from_the_leaving_atom": 86}, {"atoms": "Si6–O9", "group": "OH", "length_ang": 1.754, "bond_order": 0.56, "charge": -0.83, "hydrogen_bonds_accepted": 1, "angle_from_the_leaving_atom": 177}, {"atoms": "Si6–O14", "group": "O(P)", "length_ang": 1.691, "bond_order": 0.59, "charge": -0.97, "hydrogen_bonds_accepted": 0, "angle_from_the_leaving_atom": 87}], "other_changing_bonds": [{"atoms": "O5–H36", "length_ang": 1.199, "bond_order": 0.42}, {"atoms": "O9–H33", "length_ang": 1.367, "bond_order": 0.28}, {"atoms": "O17–H33", "length_ang": 1.089, "bond_order": 0.55}, {"atoms": "O18–H36", "length_ang": 1.214, "bond_order": 0.41}]}, {"point": "the products' complex", "molecules": "SiH₅PO₇ + SiH₄O₄ + H₃O⁺ + 3 H₂O", "free_energy_at_25_C_kJ_per_mol": {"ωB97M-V": 42.2, "PBE0-D3(BJ)": 28.5, "r²SCAN-D4": 31.2, "LC-ωPBE-D3(BJ)": 44.4, "ωB97M-V in C-PCM": 51.4}, "energy_without_thermal_terms_by_ωB97M-V_kJ_per_mol": -59.8, "centre": "Si6", "centre's_charge": 1.98, "centre's_neighbours": [{"atoms": "Si6–O5", "group": "OH(Si), which leaves", "length_ang": 3.753, "bond_order": 0, "charge": -0.89, "hydrogen_bonds_accepted": 1}, {"atoms": "Si6–O7", "group": "OH", "length_ang": 1.619, "bond_order": 0.79, "charge": -0.9, "hydrogen_bonds_accepted": 0}, {"atoms": "Si6–O8", "group": "OH", "length_ang": 1.634, "bond_order": 0.74, "charge": -0.88, "hydrogen_bonds_accepted": 1}, {"atoms": "Si6–O9", "group": "OH", "length_ang": 1.617, "bond_order": 0.78, "charge": -0.9, "hydrogen_bonds_accepted": 1}, {"atoms": "Si6–O14", "group": "O(P)", "length_ang": 1.654, "bond_order": 0.64, "charge": -0.97, "hydrogen_bonds_accepted": 0}]}], "barrier": {"at_25_C_kJ_per_mol": {"ωB97M-V": 79.0, "PBE0-D3(BJ)": 68.0, "r²SCAN-D4": 64.3, "LC-ωPBE-D3(BJ)": 77.0, "ωB97M-V in C-PCM": 88.0}, "range_over_the_methods_kJ_per_mol": 23.7, "that_range_as_percent_of_ωB97M-V's_barrier": 30, "by_ωB97M-V_it_runs": "from the separate reactants to saddle 2", "its_parts_by_ωB97M-V_kJ_per_mol": {"energy_in_a_vacuum": -12.8, "the_continuum": -4.3, "zero_point_energy": 18.8, "thermal_enthalpy": -13.7, "minus_T_times_entropy": 91.0}, "the_same_rise_by_the_structures'_B3LYP-D4_kJ_per_mol": 56.1}, "rates": [{"celsius": 25, "barrier_by_ωB97M-V_kJ_per_mol": 79.0, "log10_of_the_rate_per_second_with_1_mol_per_L_of_etchant_with_its_parts_together": {"ωB97M-V": -1.1, "PBE0-D3(BJ)": 0.9, "r²SCAN-D4": 1.5, "LC-ωPBE-D3(BJ)": -0.7, "ωB97M-V in C-PCM": -2.6}}, {"celsius": 80, "barrier_by_ωB97M-V_kJ_per_mol": 94.6, "log10_of_the_rate_per_second_with_1_mol_per_L_of_etchant_with_its_parts_together": {"ωB97M-V": -1.1, "PBE0-D3(BJ)": 0.5, "r²SCAN-D4": 1.1, "LC-ωPBE-D3(BJ)": -0.9, "ωB97M-V in C-PCM": -2.5}}, {"celsius": 160, "barrier_by_ωB97M-V_kJ_per_mol": 117.2, "log10_of_the_rate_per_second_with_1_mol_per_L_of_etchant_with_its_parts_together": {"ωB97M-V": -1.2, "PBE0-D3(BJ)": 0.2, "r²SCAN-D4": 0.6, "LC-ωPBE-D3(BJ)": -1.0, "ωB97M-V in C-PCM": -2.3}}], "another_path": {"mechanism": "associative: the centre takes a new group, and the bond breaks afterwards", "points": ["the reactants' complex", "saddle 1", "intermediate 1", {"point": "saddle 3", "what": "Between the two ends of its descents, H33 moves from O9 to O17 and H36 moves from O18 to O5.", "unstable_mode_per_cm": "508i", "that_mode_mostly_changes": ["O18–H36", "O5–H36"], "free_energy_at_25_C_kJ_per_mol": {"ωB97M-V": 78.5, "PBE0-D3(BJ)": 67.8, "r²SCAN-D4": 63.9, "LC-ωPBE-D3(BJ)": 75.1, "ωB97M-V in C-PCM": 83.0}, "energy_without_thermal_terms_by_ωB97M-V_kJ_per_mol": -16.6, "note": "By ωB97M-V, with the thermal terms, it lies under a neighbouring minimum, and so is no barrier from that side.", "centre": "Si6", "centre's_charge": 1.89, "centre's_neighbours": [{"atoms": "Si6–O5", "group": "OH(Si), which leaves", "length_ang": 1.86, "bond_order": 0.42, "charge": -0.91, "hydrogen_bonds_accepted": 0}, {"atoms": "Si6–O7", "group": "OH", "length_ang": 1.655, "bond_order": 0.74, "charge": -0.91, "hydrogen_bonds_accepted": 0, "angle_from_the_leaving_atom": 87}, {"atoms": "Si6–O8", "group": "OH", "length_ang": 1.661, "bond_order": 0.72, "charge": -0.89, "hydrogen_bonds_accepted": 0, "angle_from_the_leaving_atom": 86}, {"atoms": "Si6–O9", "group": "OH", "length_ang": 1.772, "bond_order": 0.55, "charge": -0.82, "hydrogen_bonds_accepted": 1, "angle_from_the_leaving_atom": 177}, {"atoms": "Si6–O14", "group": "O(P)", "length_ang": 1.691, "bond_order": 0.59, "charge": -0.97, "hydrogen_bonds_accepted": 0, "angle_from_the_leaving_atom": 88}], "other_changing_bonds": [{"atoms": "O5–H36", "length_ang": 1.191, "bond_order": 0.42}, {"atoms": "O9–H33", "length_ang": 1.358, "bond_order": 0.29}, {"atoms": "O17–H33", "length_ang": 1.094, "bond_order": 0.54}, {"atoms": "O18–H36", "length_ang": 1.223, "bond_order": 0.4}]}, {"point": "intermediate 2", "what": "an adduct", "molecules": "Si₂H₉PO₁₁ + H₃O⁺ + 3 H₂O", "free_energy_at_25_C_kJ_per_mol": {"ωB97M-V": 80.6, "PBE0-D3(BJ)": 73.1, "r²SCAN-D4": 70.8, "LC-ωPBE-D3(BJ)": 79.9, "ωB97M-V in C-PCM": 82.0}, "energy_without_thermal_terms_by_ωB97M-V_kJ_per_mol": -20.5, "centre": "Si6", "centre's_charge": 1.9, "centre's_neighbours": [{"atoms": "Si6–O5", "group": "OH(Si), which leaves", "length_ang": 1.944, "bond_order": 0.36, "charge": -0.86, "hydrogen_bonds_accepted": 0}, {"atoms": "Si6–O7", "group": "OH", "length_ang": 1.649, "bond_order": 0.75, "charge": -0.91, "hydrogen_bonds_accepted": 0, "angle_from_the_leaving_atom": 85}, {"atoms": "Si6–O8", "group": "OH", "length_ang": 1.656, "bond_order": 0.72, "charge": -0.89, "hydrogen_bonds_accepted": 0, "angle_from_the_leaving_atom": 84}, {"atoms": "Si6–O9", "group": "OH", "length_ang": 1.743, "bond_order": 0.58, "charge": -0.84, "hydrogen_bonds_accepted": 1, "angle_from_the_leaving_atom": 178}, {"atoms": "Si6–O14", "group": "O(P)", "length_ang": 1.681, "bond_order": 0.6, "charge": -0.97, "hydrogen_bonds_accepted": 0, "angle_from_the_leaving_atom": 86}]}, {"point": "saddle 4", "what": "Between the two ends of its descents, Si6–O5 breaks.", "unstable_mode_per_cm": "109i", "that_mode_mostly_changes": ["O5–Si6"], "free_energy_at_25_C_kJ_per_mol": {"ωB97M-V": 82.2, "PBE0-D3(BJ)": 78.0, "r²SCAN-D4": 76.4, "LC-ωPBE-D3(BJ)": 85.7, "ωB97M-V in C-PCM": 84.0}, "energy_without_thermal_terms_by_ωB97M-V_kJ_per_mol": -16.3, "centre": "Si6", "centre's_charge": 1.93, "centre's_neighbours": [{"atoms": "Si6–O5", "group": "OH(Si), which leaves", "length_ang": 2.298, "bond_order": 0.19, "charge": -0.88, "hydrogen_bonds_accepted": 0}, {"atoms": "Si6–O7", "group": "OH", "length_ang": 1.633, "bond_order": 0.77, "charge": -0.9, "hydrogen_bonds_accepted": 0, "angle_from_the_leaving_atom": 79}, {"atoms": "Si6–O8", "group": "OH", "length_ang": 1.64, "bond_order": 0.75, "charge": -0.88, "hydrogen_bonds_accepted": 0, "angle_from_the_leaving_atom": 78}, {"atoms": "Si6–O9", "group": "OH", "length_ang": 1.693, "bond_order": 0.65, "charge": -0.85, "hydrogen_bonds_accepted": 1, "angle_from_the_leaving_atom": 177}, {"atoms": "Si6–O14", "group": "O(P)", "length_ang": 1.658, "bond_order": 0.64, "charge": -0.97, "hydrogen_bonds_accepted": 0, "angle_from_the_leaving_atom": 81}]}, "the products' complex"], "barrier_at_25_C_kJ_per_mol": {"ωB97M-V": 82.2, "PBE0-D3(BJ)": 78.0, "r²SCAN-D4": 76.4, "LC-ωPBE-D3(BJ)": 85.7, "ωB97M-V in C-PCM": 88.0}}, "net_reaction": {"about": "That bond's reaction with the neutral reagent, between separate molecules in the continuum with no explicit water, each at 1 mol/L but for water, which is pure. Against eight measured equilibria, ωB97M-V's net reactions are 28 kJ/mol (109%) too favourable for the four in which HF replaces a borate's OH, and 6 (47%) off on average for the rest.", "smiles": "O=P(O)(O)O + O[Si](O)(O)O[Si](O)(O)O >> O=P(O)(O)O[Si](O)(O)O + O[Si](O)(O)O", "free_energy_at_25_C_kJ_per_mol": {"ωB97M-V": 7.5, "PBE0-D3(BJ)": 7.2, "r²SCAN-D4": 7.6, "LC-ωPBE-D3(BJ)": 7.4, "CCSD(T)": 7.5, "ωB97M-V in C-PCM": 6.6}, "energy_without_thermal_terms_by_ωB97M-V_kJ_per_mol": 7.2}, "other_saddles_or_held_points": {"about": "These are the structures' own B3LYP-D4 energies, with no thermal terms, above the reactants' complex. None is on the paths above.", "list": [{"between": ["the reactants' complex", "an adduct"], "is_a_saddle": true, "energy_kJ_per_mol": 61.9, "changing_bonds_ang": ["Si–O 2.33"]}, {"between": ["the products' complex", "an adduct"], "is_a_saddle": true, "energy_kJ_per_mol": 81.8, "changing_bonds_ang": ["O–Si 1.92", "O–H 1.23", "O–H 1.19"]}]}, "starts_in_the_search": 9232, "series": ["Si–OSi(OH)₃, with OH or F on the centre, in which what changes is the number of F groups on the centre", "Si(OH)–OSi(OH)₃, with OH or OSi(OH)₃ on the centre, in which what changes is the number of OSi(OH)₃ groups on the centre", "Si(OH)₃ bound to another Si through O, in which what changes is the group that leaves", "Si(OH)₃ bound to a glass's dopant through O, in which what changes is the group that leaves", "Si–OSi(OH)₃, with OH or CH₃ on the centre, in which what changes is the number of CH₃ groups on the centre", "M(OH)₃–OM(OH)₃, in which what changes is the element M", "M(OH)₃–OSi(OH)₃, in which what changes is the element M", "Si(OH)₃–OSi(OH)₃ with each etchant"], "structures_ang": {"the separate cluster": ["O -1.557 0.473 2.389", "Si -0.546 -0.387 1.442", "O -1.241 -1.705 0.764", "O 0.661 -0.760 2.476", "O -0.027 0.503 0.187", "Si 0.542 0.548 -1.333", "O -0.601 0.223 -2.450", "O 1.672 -0.627 -1.416", "O 1.112 2.045 -1.658", "H -2.380 0.815 2.008", "H -1.608 -2.391 1.341", "H 1.400 -1.299 2.157", "H -1.300 0.872 -2.620", "H 2.145 -0.771 -2.250", "H 1.728 2.463 -1.038"], "the reactants' complex": ["O 1.740 -1.686 0.797", "Si 2.265 -0.376 -0.008", "O 3.809 -0.628 -0.468", "O 2.086 0.932 0.970", "O 1.462 -0.121 -1.401", "Si 0.168 0.500 -2.166", "O 0.492 0.636 -3.754", "O -0.232 1.927 -1.446", "O -1.129 -0.478 -2.092", "O -0.821 -1.379 1.944", "P -2.158 -1.691 1.177", "O -2.565 -0.610 0.227", "O -3.306 -1.860 2.245", "O -1.946 -3.085 0.542", "O -1.830 1.828 0.627", "O -0.602 -3.172 -1.600", "O 1.849 3.279 -0.403", "O -0.169 1.090 2.460", "H 0.844 -1.678 1.191", "H 4.480 -0.810 0.207", "H 2.113 1.825 0.543", "H 1.370 0.927 -4.043", "H 0.512 2.512 -1.137", "H -1.694 -0.487 -1.279", "H -0.660 -0.426 2.248", "H -2.250 0.908 0.497", "H -3.133 -2.490 2.967", "H 2.569 3.532 -1.004", "H -1.244 1.955 -0.192", "H -1.188 1.687 1.406", "H -0.749 -2.273 -1.973", "H -0.981 -3.790 -2.245", "H 1.639 4.081 0.103", "H -1.386 -3.143 -0.336", "H -0.087 1.462 3.353", "H 0.733 1.097 2.043"], "saddle 1": ["O 3.305 -1.262 -0.156", "Si 1.827 -0.654 0.144", "O 1.145 -1.507 1.380", "O 1.874 0.940 0.495", "O 0.981 -0.893 -1.212", "Si -0.495 -1.084 -1.893", "O -1.775 -0.601 -0.973", "O -0.629 -2.769 -1.577", "O -0.607 -1.197 -3.522", "O -0.995 3.536 -2.573", "P -0.551 2.328 -1.638", "O 0.785 2.871 -0.977", "O -1.649 2.161 -0.611", "O -0.279 1.082 -2.440", "O -1.389 1.732 1.854", "O 1.063 2.108 2.755", "O 0.354 -3.843 0.397", "O -1.460 -0.847 1.735", "H 4.025 -1.103 0.472", "H 0.233 -1.239 1.669", "H 1.652 1.291 1.398", "H -1.935 0.365 -0.883", "H -1.406 -3.232 -1.928", "H -0.597 -0.339 -3.973", "H -0.415 3.697 -3.338", "H 1.270 2.169 -0.457", "H -0.125 -3.410 -0.490", "H -1.445 1.971 0.841", "H -0.472 1.958 2.201", "H -1.468 0.718 1.902", "H 1.387 3.020 2.840", "H 1.214 1.693 3.621", "H 0.716 -3.061 0.918", "H -0.326 -4.271 0.948", "H -1.741 -0.952 0.793", "H -2.068 -1.375 2.276"], "intermediate 1": ["O 2.660 -1.755 0.335", "Si 1.457 -0.679 0.617", "O 0.670 -1.076 1.980", "O 2.055 0.851 0.702", "O 0.534 -0.745 -0.698", "Si -0.806 -0.853 -1.629", "O -2.279 -0.579 -0.902", "O -0.993 -2.637 -0.957", "O -0.703 -1.513 -3.136", "O -0.435 3.199 -2.945", "P -0.271 2.198 -1.735", "O 1.269 2.232 -1.424", "O -1.121 2.692 -0.614", "O -0.660 0.804 -2.264", "O -1.252 2.099 1.832", "O 1.186 2.280 2.816", "O 1.269 -3.921 -0.847", "O -1.963 -0.384 1.819", "H 3.380 -1.868 0.973", "H -0.296 -0.878 2.038", "H 1.833 1.391 1.505", "H -2.683 0.277 -1.110", "H -1.698 -3.186 -1.337", "H -0.593 -0.869 -3.851", "H 0.020 2.953 -3.770", "H 1.584 1.735 -0.609", "H -0.141 -3.192 -0.934", "H -1.166 2.335 0.829", "H -0.336 2.167 2.248", "H -1.565 1.131 1.889", "H 1.502 3.195 2.903", "H 1.317 1.873 3.689", "H 1.906 -3.311 -0.416", "H 1.233 -4.702 -0.273", "H -2.233 -0.562 0.885", "H -2.677 -0.703 2.392"], "saddle 2": ["O -2.655 1.958 -0.546", "Si -2.248 0.486 -0.004", "O -3.591 -0.426 -0.123", "O -1.656 0.583 1.536", "O -1.003 -0.132 -0.884", "Si -0.158 -1.820 -0.773", "O -0.201 -1.929 -2.421", "O -1.429 -2.262 0.200", "O 0.698 -3.344 -0.631", "O 2.811 -1.496 1.790", "P 1.778 -0.552 1.273", "O 0.621 -0.413 2.319", "O 2.432 0.841 1.015", "O 1.155 -1.015 -0.074", "O -1.152 3.897 0.637", "O 1.212 2.825 -0.157", "O 2.783 -3.742 0.600", "O 0.352 1.391 -2.172", "H -2.160 2.727 -0.167", "H -3.419 -1.378 -0.015", "H -2.234 0.857 2.265", "H -0.718 -1.252 -2.881", "H -1.365 -3.144 0.593", "H 0.361 -4.092 -1.146", "H 2.888 -2.856 1.121", "H -0.242 0.016 2.026", "H 1.883 1.586 0.606", "H -1.263 4.813 0.333", "H -1.316 3.925 1.594", "H 0.393 3.247 0.214", "H 1.849 3.544 -0.297", "H -0.179 1.910 -2.798", "H 1.873 -3.609 0.016", "H 3.535 -3.816 -0.013", "H 0.728 2.034 -1.495", "H -0.363 0.640 -1.543"], "the products' complex": ["O -1.347 2.141 -0.657", "Si -2.451 0.929 -0.631", "O -2.978 0.583 0.864", "O -3.702 1.463 -1.536", "O -1.773 -0.427 -1.269", "Si 1.131 -2.416 0.032", "O 1.661 -3.792 0.700", "O 1.560 -2.215 -1.532", "O -0.476 -2.277 0.145", "O 2.461 1.053 0.083", "P 2.119 0.243 1.275", "O 3.351 0.280 2.255", "O 0.873 0.755 2.059", "O 1.865 -1.270 0.972", "O -1.146 -0.770 2.386", "O 0.927 1.771 -1.830", "O -0.532 3.166 1.601", "O 0.237 -0.373 -3.092", "H -1.083 2.593 0.207", "H -2.377 0.115 1.491", "H -4.433 0.857 -1.727", "H 1.368 -4.647 0.349", "H 2.490 -2.305 -1.794", "H -0.980 -1.611 -0.404", "H -1.006 -1.533 1.782", "H 3.229 -0.168 3.112", "H 0.084 0.120 2.243", "H -1.185 -0.365 -2.063", "H -1.325 -1.132 3.268", "H 0.029 1.976 -1.392", "H 0.752 0.957 -2.415", "H 1.550 1.476 -1.073", "H 0.092 2.457 1.858", "H 0.012 3.962 1.491", "H 0.754 -1.117 -2.704", "H 0.250 -0.480 -4.055"], "saddle 3": ["O -2.674 1.983 -0.534", "Si -2.272 0.507 -0.007", "O -3.609 -0.408 -0.156", "O -1.696 0.578 1.541", "O -1.011 -0.093 -0.881", "Si -0.158 -1.745 -0.805", "O -0.178 -1.722 -2.460", "O -1.443 -2.245 0.121", "O 0.714 -3.283 -0.688", "O 2.795 -1.450 1.801", "P 1.755 -0.513 1.286", "O 0.585 -0.407 2.324", "O 2.390 0.893 1.056", "O 1.152 -0.966 -0.072", "O -1.183 3.920 0.658", "O 1.173 2.849 -0.162", "O 2.736 -3.709 0.630", "O 0.296 1.445 -2.201", "H -2.182 2.751 -0.149", "H -3.436 -1.362 -0.068", "H -2.282 0.834 2.269", "H 0.321 -2.440 -2.876", "H -1.368 -3.127 0.514", "H 0.265 -4.083 -0.999", "H 2.852 -2.823 1.145", "H -0.278 0.021 2.032", "H 1.842 1.627 0.622", "H -1.300 4.837 0.358", "H -1.341 3.945 1.617", "H 0.357 3.271 0.217", "H 1.811 3.567 -0.298", "H -0.248 1.969 -2.811", "H 1.844 -3.559 0.015", "H 3.504 -3.812 0.041", "H 0.674 2.079 -1.519", "H -0.405 0.672 -1.563"], "intermediate 2": ["O -2.684 2.004 -0.525", "Si -2.290 0.527 -0.004", "O -3.618 -0.393 -0.167", "O -1.697 0.574 1.534", "O -1.027 -0.077 -0.896", "Si -0.134 -1.801 -0.802", "O -0.175 -1.739 -2.449", "O -1.447 -2.224 0.113", "O 0.711 -3.320 -0.664", "O 2.792 -1.467 1.788", "P 1.752 -0.525 1.279", "O 0.584 -0.424 2.319", "O 2.386 0.877 1.045", "O 1.141 -0.977 -0.080", "O -1.186 3.920 0.664", "O 1.192 2.843 -0.129", "O 2.783 -3.719 0.651", "O 0.288 1.516 -2.302", "H -2.187 2.769 -0.138", "H -3.448 -1.347 -0.082", "H -2.272 0.832 2.271", "H 0.324 -2.443 -2.890", "H -1.408 -3.092 0.541", "H 0.266 -4.117 -0.988", "H 2.873 -2.813 1.156", "H -0.276 0.009 2.028", "H 1.838 1.624 0.619", "H -1.287 4.834 0.353", "H -1.357 3.956 1.619", "H 0.368 3.251 0.242", "H 1.831 3.567 -0.220", "H -0.262 2.084 -2.864", "H 1.913 -3.604 0.052", "H 3.552 -3.810 0.059", "H 0.676 2.110 -1.610", "H -0.515 0.597 -1.522"], "saddle 4": ["O -2.824 2.084 -0.450", "Si -2.308 0.614 -0.004", "O -3.606 -0.369 -0.083", "O -1.656 0.671 1.519", "O -1.099 0.043 -0.942", "Si -0.068 -2.006 -0.811", "O -0.213 -1.826 -2.427", "O -1.426 -2.254 0.074", "O 0.752 -3.480 -0.657", "O 2.763 -1.509 1.751", "P 1.720 -0.577 1.231", "O 0.548 -0.465 2.256", "O 2.345 0.817 0.960", "O 1.114 -1.067 -0.128", "O -1.235 3.979 0.672", "O 1.150 2.852 -0.061", "O 2.891 -3.765 0.697", "O 0.371 1.619 -2.372", "H -2.313 2.854 -0.095", "H -3.372 -1.314 -0.051", "H -2.219 0.904 2.274", "H 0.262 -2.484 -2.958", "H -1.454 -3.076 0.589", "H 0.323 -4.291 -0.970", "H 2.913 -2.824 1.174", "H -0.298 0.014 1.972", "H 1.781 1.588 0.595", "H -1.293 4.888 0.335", "H -1.406 4.051 1.625", "H 0.313 3.250 0.289", "H 1.796 3.576 -0.085", "H -0.120 2.218 -2.955", "H 2.050 -3.732 0.099", "H 3.671 -3.835 0.117", "H 0.718 2.185 -1.642", "H -0.571 0.669 -1.538"]}, "run_times": ["search by a learned potential (OrbMol-v2) plus a model of solvation (36 atoms): 901 s on 32 vCPUs (Intel Xeon).", "convergence of saddles, with the descents to their ends, by B3LYP-D4 in C-PCM water, in PySCF, 6 runs (36 atoms): 532 to 2,139 s each on 16 vCPUs (AMD EPYC, Intel Xeon).", "relaxation of the lowest candidates by B3LYP-D4 in C-PCM water, in PySCF, 5 runs (36 atoms): 204 to 959 s each on 16 vCPUs (AMD EPYC, Intel Xeon).", "vibrations by B3LYP-D4 in C-PCM water, in PySCF, 18 runs (36 atoms): 807 to 1,245 s each on 32 vCPUs (AMD EPYC, Intel Xeon).", "def2-TZVPD single points in PySCF, in four functionals in SMD water, and in ωB97M-V also in C-PCM and a vacuum, 10 runs (36 atoms): 655 to 1,149 s each on 16 vCPUs (AMD EPYC).", "search by a learned potential (OrbMol-v2) plus a model of solvation, 4 runs (14 to 21 atoms): 152 to 1,065 s each on 16 vCPUs (AMD EPYC, Intel Xeon).", "relaxation of the lowest candidates by B3LYP-D4 in C-PCM water, in PySCF, 4 runs (14 to 21 atoms): 169 to 338 s each on 8 vCPUs (AMD EPYC, Intel Xeon).", "vibrations by B3LYP-D4 in C-PCM water, in PySCF, 4 runs (14 to 21 atoms): 172 to 357 s each on 16 vCPUs (AMD EPYC, Intel Xeon).", "def2-TZVPD single points in PySCF, in four functionals in SMD water, and in ωB97M-V also in C-PCM and a vacuum, 6 runs (8 to 21 atoms): 118 to 501 s each on 4 vCPUs (AMD EPYC, Intel Xeon).", "search by a learned potential (OrbMol-v2) plus a model of solvation, 2 runs (8 to 9 atoms): 161 to 208 s each on 4 vCPUs (AMD EPYC).", "relaxation of the lowest candidates by B3LYP-D4 in C-PCM water, in PySCF, 2 runs (8 to 9 atoms): 57 to 66 s each on 4 vCPUs (AMD EPYC).", "vibrations by B3LYP-D4 in C-PCM water, in PySCF, 2 runs (8 to 9 atoms): 62 to 79 s each on 4 vCPUs (AMD EPYC)."]}